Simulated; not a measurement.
{"formula": "YMn2Al2C", "space_group": "P4/mmm", "property": "plasma frequency and Fermi velocity", "method": {"name": "r²SCAN", "program": "The DFT code and BoltzTraP2 26.3.1", "known_error": "In our tests on 28 metals, its plasma frequencies missed the measured ones by 13% in the median and were mostly too high, most of all in the magnets Fe and FeSn, at 1.7 and 2.6 times the measured."}, "notes": ["BoltzTraP2 interpolated the bands from 115 irreducible k-points. The sums over the Fermi surface are at 300 K, without spin–orbit coupling. The plasma frequency is Drude's, unscreened. All electrons are taken to have one mean free path λ, which isn't calculated. Correlations that make electrons heavier are left out.", "These are the figures of the magnetic order that is given, and can change much with that order.", "The remaining notes are on the crystal's structure and ground state.", "r²SCAN can give a metal moments that are too large, or that the real one lacks, and can choose the wrong order."], "values": {"plasma_frequency_eV": 2.67, "rms_fermi_velocity_1e5_m_per_s": 3.4, "resistivity_times_mean_free_path_1e-16_ohm_m2": 25.9, "lowest_plasma_frequency_eV": 2.59, "highest_plasma_frequency_eV": 2.71, "resistivity_times_mean_free_path_along_best_axis_1e-16_ohm_m2": 25.5, "resistivity_times_mean_free_path_along_worst_axis_1e-16_ohm_m2": 26.1}, "structure": {"cell": {"a": 4.021, "c": 5.651}, "sites": [["Y", "1a", 0, 0, 0], ["Mn", "2e", 0, 0.5, 0.5], ["Al", "2h", 0.5, 0.5, 0.2234], ["C", "1b", 0, 0, 0.5]], "relaxed_in": "r²SCAN", "starting_structure": "a calculated one from the Alexandria database"}, "ground_state": {"method": "r²SCAN", "program": "dft", "energy_above_hull_meV_per_atom": 101, "magnetic_order": "antiferromagnetic"}, "notes_on_the_results": {"notes": ["The plasma frequency is 2.71 eV in the ab plane and 2.59 along c, with a root mean square of 2.67. On their own k-mesh, these sums have 0.36 states per eV and atom at the Fermi level.", "The resistivity times λ is 26.1 × 10⁻¹⁶ Ω m² in the ab plane and 25.5 along c, with a harmonic mean of 25.9."]}, "run_times": {"this_property": ["r²SCAN single point with band energies, 3 runs (12 atoms, 432 k-points, spin-polarised): from 14 s (bands at 50 k-points) to 27 s (bands at 320 k-points) on 16 vCPUs (AMD EPYC), summing to 63 s.", "BoltzTraP2, band interpolation and Boltzmann transport, 2 runs (12 atoms, 12 bands): 4 s (50 irreducible k-points) and 5 s (115 irreducible k-points) on 4 vCPUs (AMD EPYC).", "Together these used 17 vCPU-minutes."]}}